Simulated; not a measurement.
{"formula": "Na2YAcSe4", "space_group": "P2/m", "property": "Bader charges", "method": {"name": "r²SCAN+rVV10, with Bader's analysis of the density", "program": "our DFT code", "known_error": "In our tests on over 100 crystals, our DFT code's and VASP's mean charges of an element differed by 0.01 e in the median, and by about 0.3 e at most, in perchlorates, where our DFT code's match a calculation with all the electrons."}, "notes": ["A Bader charge is not an oxidation state: in a salt it's usually smaller, and in an alloy it also counts how the atoms share the space.", "Our own script averages the atoms' charges, and gives any maximum of the density on a bond between two like atoms of a non-metal or metalloid to those atoms.", "The values leave out spin–orbit coupling.", "The remaining notes are on the crystal's structure and ground state.", "The gap in r²SCAN+rVV10 is typically 20 to 30% too narrow, by our tests.", "With spin–orbit coupling a gap in r²SCAN+rVV10 is usually too narrow, so it needn't be nearer the real one than the gap without."], "structure": {"cell": {"a": 7.32, "b": 4.298, "c": 7.47, "beta": 109.84}, "sites": [["Na", "1a", 0, 0, 0], ["Na", "1f", 0, 0.5, 0.5], ["Y", "1e", 0.5, 0.5, 0], ["Ac", "1g", 0.5, 0, 0.5], ["Se", "2m", 0.2638, 0, 0.7704], ["Se", "2n", 0.2552, 0.5, 0.233]], "relaxed_in": "r²SCAN+rVV10", "starting_structure": "a calculated one from the Alexandria database"}, "values": {"mean_charges_e": {"Na": 0.86, "Y": 1.98, "Ac": 1.97, "Se": -1.42}, "mean_basin_volumes_Å3": {"Na": 9.9, "Y": 15.7, "Ac": 24.9, "Se": 40.2}}, "ground_state": {"method": "r²SCAN+rVV10", "program": "our DFT code", "energy_above_hull_meV_per_atom": 24, "magnetic_order": "none"}, "run_times": {"this_property": ["Our DFT code, r²SCAN+rVV10 single point with Bader charges (8 atoms, 168 k-points): 35 s on 4 vCPUs (Intel Xeon)."]}}